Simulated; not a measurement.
{"formula": "Cs3PaU2Se6", "space_group": "C2/m", "property": "altermagnetism and spin splitting", "method": {"name": "r²SCAN+rVV10", "program": "dft", "known_error": "Its classing of a given order agreed with a second analysis for all 137 antiferromagnets in our tests, so it is as sure as the calculated order and structure."}, "notes": ["These values belong to the calculated collinear order, which may well not be the real one, and another order would have others.", "The values leave out spin–orbit coupling.", "The remaining notes are on the crystal's structure and ground state.", "Few compounds of Pa have been made, so a missing competing phase is likelier than usual.", "A partly filled 5f shell has several states in r²SCAN, and a calculation can end in one that is up to 0.1 eV per atom above the lowest, with another gap and another ranking of the magnetic orders.", "The moments on protactinium and uranium are the spins alone, without the orbital moment, which opposes the spin and is usually as large or larger. The real moments on protactinium and uranium, and their order, may be quite different, or they may vanish.", "r²SCAN puts the filled 5f levels of protactinium and uranium too high and the empty ones too low, which can close a gap.", "r²SCAN+rVV10 can give a metal moments that are too large, or that the real one lacks, and can choose the wrong order."], "values": {"is_altermagnet": false, "largest_spin_moment_within_a_sphere_μB": 2.66}, "structure": {"cell": {"a": 7.365, "b": 12.767, "c": 8.784, "beta": 106.25}, "sites": [["Cs", "2a", 0, 0, 0], ["Cs", "4g", 0, 0.3318, 0], ["Pa", "2d", 0, 0.5, 0.5], ["U", "4h", 0, 0.1661, 0.5], ["Se", "4i", 0.2368, 0, 0.6941], ["Se", "8j", 0.2283, 0.3357, 0.6931]], "relaxed_in": "r²SCAN+rVV10", "starting_structure": "a calculated one from the Alexandria database"}, "ground_state": {"method": "r²SCAN+rVV10", "program": "dft", "energy_above_hull_meV_per_atom": 0, "magnetic_order": "antiferromagnetic"}, "notes_on_the_results": {"notes": ["In the calculated order, spins are parallel out to 8.53 Å, and opposed in all of the Pa–U pairs at 8.78 Å and in all of the Pa–Pa pairs at 8.78 Å. The real crystal's pattern can be another.", "It isn't an altermagnet, since a translation takes one spin's atoms to the other's, which makes the two spins' bands the same at every k-point. None of the orders that were searched is one."]}}